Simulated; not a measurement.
{"formula": "BiMg2O2(PO4)", "space_group": "Cmcm", "property": "pair of antisites", "of": {"defect": "Bi and Mg on each other's sites", "charge": 0}, "method": {"name": "r²SCAN supercell, relaxed in a fixed cell", "program": "dft", "known_error": "It wasn't checked against measurement; in our tests larger cells changed it by up to 0.52 eV, and may change it by more where the two atoms aren't neighbours or leave their sites."}, "notes": ["Two nearby atoms of unlike elements, from among Bi and Mg, were exchanged in a supercell of 120 atoms that repeats every 10.6 Å, and all atoms were relaxed in the fixed cell.", "Only the neutral defect was calculated, though in a crystal with a gap a charged one may cost less.", "The values leave out spin–orbit coupling.", "The remaining notes are on the crystal's structure and ground state.", "With spin–orbit coupling a gap in r²SCAN is usually too narrow, so it needn't be nearer the real one than the gap without."], "structure": {"cell": {"a": 7.802, "b": 11.939, "c": 5.285}, "sites": [["Bi", "4c", 0, 0.0969, 0.25], ["Mg", "8g", 0.1954, 0.4037, 0.25], ["P", "4c", 0, 0.698, 0.25], ["O", "8e", 0.1712, 0, 0], ["O", "8f", 0, 0.3764, 0.5079], ["O", "8g", 0.1622, 0.7691, 0.25]], "relaxed_in": "r²SCAN", "starting_structure": "a calculated one from the Materials Project"}, "values": {"energy_to_exchange_two_nearby_atoms_eV": 2.18}, "ground_state": {"method": "r²SCAN", "program": "dft", "energy_above_hull_meV_per_atom": 0, "magnetic_order": "none"}, "notes_on_the_results": {"notes": ["The cheapest pair is Bi–Mg (3.31 Å), whose exchange takes 2.18 eV.", "The mean distance to the atoms that were nearest to each site goes from 2.21 to 2.02 Å with Mg on Bi's site (4 O) and from 2.03 to 2.32 Å with Bi on Mg's site (5 O, which end at 2.15 to 2.57 Å). The distances that shorten by 0.4 Å or more, to under 3.6 Å, are 1 Bi–O from 3.34 to 2.62 Å, 2 Bi–O from 3.36 to 2.94 Å, 1 Mg–O from 4.11 to 3.11 Å, 1 Mg–O from 3.98 to 3.22 Å, 2 Bi–O from 4.12 to 3.59 Å, 3 Mg–O from 3.98 to 3.55 Å and 6 more, which may include new bonds. One O atom moves by 0.8 Å.", "The crystal's gap in r²SCAN is 4.30 eV, and the swap leaves no level deep in it, and no free electrons or holes. Its filled levels lie up to about 0.1 eV above the valence band.", "A learned potential (PET-OMat) gave DFT its first guesses, and found no other low minimum by pushing the atoms around this pair, leaving aside any in which it goes back. Also relaxed: Bi–Mg (3.55 Å), 0.03 eV higher.", "The remaining notes are on the crystal's structure and ground state.", "Without spin–orbit coupling, a wide gap in r²SCAN of an oxide of Bi is typically within about 10% of the measured edge of absorption."]}, "run_times": {"this_property": ["The learned potential PET-OMat, relaxations of a supercell with an antisite pair (120 atoms, 2 defect positions): 8.2 min on 16 vCPUs (AMD EPYC).", "r²SCAN relaxation in a fixed cell, 3 runs (120 atoms, 6 k-points): from 47 s (6 steps) to 59 s (8 steps) on 16 vCPUs, summing to 2.7 min.", "r²SCAN single point, 7 runs (120 atoms): from 54 s to 74 s (both of those: 16 k-points) on 16 vCPUs (AMD EPYC), summing to 7.4 min.", "r²SCAN single point, 2 runs (20 atoms): 12 s (36 k-points) and 17 s (96 k-points) on 4 vCPUs (AMD EPYC).", "Together these used 4.9 vCPU-hours.", "Its runs, timed or not, include those on the perfect crystal."]}}